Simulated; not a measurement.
{"property": "core-level binding energies and their shifts (XPS)", "surface": "β-Si₃N₄(0001) with 6.0 NH₂ and 6.0 NH per nm²", "species": "What this step leaves on the surface.", "step": "Co-reactant's ligand exchange, on β-Si₃N₄(0001) with 6.0 NH₂ and 6.0 NH per nm²: first WF₆ binds at N–H and loses F as HF; and in this step NH₃ replaces the grafted group's F with NH₂, releasing HF", "equation": "N–WF₅* + NH₃ → N–WF₄(NH₂)* + HF", "notation": "A star marks what is bound to the surface. The atoms before a grafted atom count the surface's hydrogens that its ligands have taken, and it may be bonded to more.", "molecules": ["WF₆, tungsten hexafluoride", "NH₃, ammonia", "HF, hydrogen fluoride"], "structure_from": "r²SCAN+rVV10 in our DFT code relaxed it, after a search with a learned potential. In that functional the step's energy is +0.64 eV, where a negative one is downhill. That doesn't show that the step occurs, and the product may have lower forms.", "series": ["Core levels after a step on several surfaces: first WF₆ binds at X–H and loses F as HF; and in this step NH₃ replaces the grafted group's F with NH₂, releasing HF, changing the surface", "Core levels after a step on β-Si₃N₄(0001) with 6.0 NH₂ and 6.0 NH per nm²: first MF₆ binds at N–H and loses F as HF; and in this step NH₃ replaces the grafted group's F with NH₂, releasing HF, changing the central atom M", "Core levels after a step on β-Si₃N₄(0001) with 6.0 NH₂ and 6.0 NH per nm²: first WF₆ binds at N–H and loses F as HF; and in this step HY replaces the grafted group's F with Y, releasing HF, changing the molecule HY", "Core levels after a step on β-Si₃N₄(0001) with 6.0 NH₂ and 6.0 NH per nm²: NH₃ replaces one F of grafted WF₆ after another, changing the number of ligands already replaced"], "slab": "The slab was cut from the bulk crystal, with five atomic planes. Its lowest layers are held at the bulk's places, and their cut bonds are capped with H. Its top was annealed with the learned potential PET-MAD-S 1.6, and r²SCAN+rVV10 then chose among several forms. Here its cell has 45 Si, 70 N, 46 H, W and 4 F in all, on 1.50 nm², which makes 0.67 of the added species per nm². The crystal's own narrow channels run straight through the slab, to its held back.", "definition": "A binding energy is the energy that takes one electron out of that atom's core shell, with the other electrons relaxed and the nuclei held, as in the main line of an X-ray photoelectron spectrum (XPS). It counts from the clean face's vacuum level, with the substrate's own lines held where they are on the clean face, as spectra are aligned in practice. A measured spectrum counts from the sample's Fermi level, and so lies several eV lower, so it's the distances between the lines here, the substrate's included, that compare with one. A shift is this line less the other, so that a positive one is a higher binding energy. Its initial-state part is the change in the depth of the shell's Kohn–Sham level without a hole, and its final-state part is the rest, which is negative where the hole is better screened. Satellites, multiplets and vibrations are left out.", "method": "Plane-wave PAW DFT in VASP 6.6.1, in r²SCAN, HSE06 and PBEsol, all on that one structure, with a cutoff of 450 eV, real-space projectors, Gaussian smearing of 0.05 eV, the Γ point, and the Coulomb kernel cut off across the vacuum. The PAW files are Si_GW, N_GW, H, W_sv_GW and F. Each energy is the difference of two self-consistent total energies, with and without the hole (ΔSCF). The hole is spherical and has no spin, and the rest of the core is frozen. The runs have no spin. The electron leaves the slab. Our own classical correction turns the thin slab, with a hole in every cell, into a thick solid with one hole. It treats the hole as a charge in a layered dielectric (after Komsa and Pasquarello, Phys. Rev. Lett. 110, 095505, 2013), whose permittivity is the slab's own answer to a field in r²SCAN. With a hole the bands' fillings are held, with few or no empty bands, so VASP's warnings of too few bands and of their order are expected. The energy is minimised until a step gains under 3 meV, or for at most 16 steps (twice, if those still gain over 30), in PBEsol from the ground state's orbitals, and then in each other functional from the last one's. That aims at the state which grows out of the ground state, though where the hole pulls an empty level down, electrons can drift into it. Charges are Bader's, from critic2, and count the hole's own. They're only a rough guide to a shift, since a hole makes its atom's basin swell, and the border between two atoms of one element moves easily. So a species' gain of Bader electrons overstates what the hole draws from the slab, most of all where its atom is bonded to the surface. A bond here is a distance within about 0.4 Å of the sum of two covalent radii.", "scale": "The calculation gives only differences, so each functional is made to match one measured line of each element, which no shift depends on: W 4f7/2 at 31.4 eV from the Fermi level in tungsten (as given by the X-Ray Data Booklet), with HSE06 made to match r²SCAN on a smaller cell of it; F 1s at 694.31 eV in HF gas (as given by Beach, 1985); N 1s at 405.52 eV in NH3 gas (as given by Jana and Herbert, 2023); Si 2p3/2 at 107.1 eV in SiH4 gas (our estimate from the 107.3 eV that Ozaki et al., 2016 give for Si 2p, which we take for the doublet's centre).", "known_errors": "Our lab check was on OH, water and small molecules on oxides, half of them on TiO₂. r²SCAN missed 14 measured shifts between two lines of one element in one sample by 0.30 eV on average, or 11% of their mean size (HSE06 by 0.31 eV and PBEsol by 0.29 eV), and by 1.1 at most, and had the right sign in 14 of the 14 of 0.2 eV or more. It missed 4 distances between lines of unlike elements by 0.34 eV on average, or 0.16% (HSE06 by 0.26 eV and PBEsol by 0.53 eV), and by 0.5 at most. That met our own marks. It had no case like this one, with such a species on this sort of substrate, so these values' errors may be larger. A transition metal's own line in a compound is less sure: r²SCAN missed 6 measured shifts of Ti, Cr, Fe and Co between gases by 0.45 eV on average, or 18% (HSE06 by 0.30 eV). The scale of W is set in a metallic crystal, and carries over to other materials less well. On such scales r²SCAN's binding energies of gases were off from measurements by -0.1 to +0.1 eV for Sn, -1.2 to -0.3 eV for Ti, -1.1 to -0.3 eV for Cr, +0.3 to +0.4 eV for Fe and +0.2 to +0.9 eV for Co (at most 0.3%), and no other element was tested. A distance between such a line and another element's has that error too, and shifts between like compounds should be surer. On the molecules by which we chose the PAW files, r²SCAN's shifts differed on average from those of all-electron PySCF, whose whole core relaxes, by 0.07 eV for W (1%; 4 molecules; 0.03 eV in the final-state part alone), 0.03 eV for F (3%; 8 molecules; 0.01 eV in the final-state part alone), 0.04 eV for N (1%; 8 molecules; 0.02 eV in the final-state part alone) and 0.18 eV for Si (7%; 6 molecules; 0.11 eV in the final-state part alone). In tests on a few insulators and semiconductors, a line moved by 0.03 eV on average and 0.16 at most with the holes twice as far apart, at the same coverage (21 holes, in PBEsol); by 0.03 eV on average and 0.10 at most with a thicker slab (9 holes, in PBEsol); by 0.01 eV on average and 0.08 at most with a finer k-mesh (15 holes, in PBEsol); by 0.03 eV on average and 0.13 at most with a cutoff of 600 eV and exact projectors (9 holes, in r²SCAN). Between our thin slabs of one compound, the distance of the substrate's own lines from each other varies by up to about 0.4 eV (0.7 in SrTiO₃). No shift of a surface species from a free molecule was checked against measurements, and such a one also has the error of the face's vacuum level. The lines are for this coverage, and include the field of the species in the other cells. In three PBEsol tests outside metals, a quarter of the coverage moved a line by 0.14 to 0.37 eV, or 14 to 27% of the species' change to the vacuum level. A line also depends on its structure: bonds 0.02 Å shorter moved one molecule's Hf 4f by 0.22 eV.", "substrate": {"about": "Its own lines are of a hole on one atom near the clean slab's middle, which is only 4 Å under its outermost atoms, moved by their initial-state shifts to the mean of that element's atoms there.", "binding_energy_eV": {"Si 2p3/2": {"r²SCAN": 104.67, "HSE06": 104.68, "PBEsol": 104.55}, "N 1s": {"r²SCAN": 400.42, "HSE06": 400.44, "PBEsol": 400.55}}, "standard_deviation_of_those_atoms'_levels_in_r²SCAN_eV": {"Si": 0.05, "N": 0.1}, "electronic_permittivity_in_the_slab's_middle_in_r²SCAN": 4.1, "change_of_the_vacuum_level_from_the_clean_face's_in_r²SCAN_eV": 1.44}, "lines": [{"line": "W 4f7/2", "atom": "W1", "which_is": "W in F4H2NW, bonded to 4 F and N, and to N of the surface", "atoms_like_it_with_itself": 1, "bond_lengths_ang": {"F": [1.91, 1.92, 1.94, 1.97], "N": [1.94], "surface N": [1.79]}, "height_over_the_clean_face's_outermost_heavy_atom_ang": 1.5, "doubt": "Its energy was slow to settle, probably as electrons drifted into a level that the hole pulls down. So every functional's value may include some or all of that transfer, and a measured line may be split, or lie higher. ", "binding_energy_eV": {"r²SCAN": 38.67, "HSE06": 39.0, "PBEsol": 38.22}, "shifts": [{"from": "free WF6's W bonded to 6 F", "eV": {"r²SCAN": -7.2, "HSE06": -7.45, "PBEsol": -6.96}, "initial-state_part_in_r²SCAN_eV": -5.07, "final-state_part_in_r²SCAN_eV": -2.13}], "in_r²SCAN": {"bader_charge_without_and_with_the_hole_e": [3.04, 2.82], "species'_gain_of_bader_electrons_with_the_hole": 0.58, "correction_for_the_hole's_images_already_included_eV": 2.22}}, {"line": "F 1s", "atom": "F2", "which_is": "F in F4H2NW, bonded to W", "atoms_like_it_with_itself": 1, "bond_lengths_ang": {"W": [1.94]}, "height_over_the_clean_face's_outermost_heavy_atom_ang": 3.3, "binding_energy_eV": {"r²SCAN": 687.36, "HSE06": 687.31, "PBEsol": 687.42}, "shifts": [{"from": "free WF6's F bonded to W", "eV": {"r²SCAN": -6.03, "HSE06": -6.14, "PBEsol": -5.92}, "initial-state_part_in_r²SCAN_eV": -4.87, "final-state_part_in_r²SCAN_eV": -1.16}], "in_r²SCAN": {"bader_charge_without_and_with_the_hole_e": [-0.69, 0.03], "species'_gain_of_bader_electrons_with_the_hole": 0.34, "correction_for_the_hole's_images_already_included_eV": 2.44}}, {"line": "F 1s", "atom": "F3", "which_is": "F in F4H2NW, bonded to W", "atoms_like_it_with_itself": 3, "bond_lengths_ang": {"W": [1.91]}, "hydrogen_bonds": ["accepted from N, 2.17 Å from the H"], "height_over_the_clean_face's_outermost_heavy_atom_ang": 1.6, "binding_energy_eV": {"r²SCAN": 688.2, "HSE06": 688.14, "PBEsol": 688.23}, "shifts": [{"from": "free WF6's F bonded to W", "eV": {"r²SCAN": -5.19, "HSE06": -5.31, "PBEsol": -5.11}, "initial-state_part_in_r²SCAN_eV": -3.95, "final-state_part_in_r²SCAN_eV": -1.24}], "in_r²SCAN": {"bader_charge_without_and_with_the_hole_e": [-0.68, 0.01], "species'_gain_of_bader_electrons_with_the_hole": 0.22, "range_of_the_like_atoms'_initial-state_shifts_from_this_one_eV": [-0.38, 0.17], "correction_for_the_hole's_images_already_included_eV": 2.29}}, {"line": "N 1s", "atom": "N4", "which_is": "N in F4H2NW, bonded to 2 H and W", "atoms_like_it_with_itself": 1, "bond_lengths_ang": {"H": [1.01, 1.01], "W": [1.94]}, "height_over_the_clean_face's_outermost_heavy_atom_ang": 2.6, "binding_energy_eV": {"r²SCAN": 402.07, "HSE06": 402.14, "PBEsol": 402.1}, "shifts": [{"from": "the substrate's own line", "eV": {"r²SCAN": 1.65, "HSE06": 1.7, "PBEsol": 1.55}, "initial-state_part_in_r²SCAN_eV": 1.08, "final-state_part_in_r²SCAN_eV": 0.57}, {"from": "free NH3's N bonded to 3 H", "eV": {"r²SCAN": -3.45, "HSE06": -3.38, "PBEsol": -3.41}, "initial-state_part_in_r²SCAN_eV": -0.63, "final-state_part_in_r²SCAN_eV": -2.82}], "in_r²SCAN": {"bader_charge_without_and_with_the_hole_e": [-1.28, -1.27], "species'_gain_of_bader_electrons_with_the_hole": 0.24, "correction_for_the_hole's_images_already_included_eV": 2.39}}, {"line": "N 1s", "atom": "N5", "which_is": "surface N bonded to Si, and to W of the species", "atoms_like_it_with_itself": 1, "bond_lengths_ang": {"Si": [1.72], "species W": [1.79]}, "hydrogen_bonds": ["accepted from N, 1.85 Å from the H"], "height_over_the_clean_face's_outermost_heavy_atom_ang": 0.0, "binding_energy_eV": {"r²SCAN": 400.56, "HSE06": 400.7, "PBEsol": 400.71}, "shifts": [{"from": "the substrate's own line", "eV": {"r²SCAN": 0.14, "HSE06": 0.27, "PBEsol": 0.16}, "initial-state_part_in_r²SCAN_eV": 0.38, "final-state_part_in_r²SCAN_eV": -0.24}], "in_r²SCAN": {"bader_charge_without_and_with_the_hole_e": [-1.56, -1.29], "correction_for_the_hole's_images_already_included_eV": 2.24}}, {"line": "N 1s", "atom": "N6", "which_is": "surface N bonded to 2 H and 2 Si", "atoms_like_it_with_itself": 1, "bond_lengths_ang": {"H": [1.04, 1.04], "Si": [1.81, 1.83]}, "hydrogen_bonds": ["donated to N, 2.09 Å from the H", "donated to N, 1.85 Å from the H"], "height_over_the_clean_face's_outermost_heavy_atom_ang": -1.4, "binding_energy_eV": {"r²SCAN": 403.1, "HSE06": 403.17, "PBEsol": 403.03}, "shifts": [{"from": "the substrate's own line", "eV": {"r²SCAN": 2.68, "HSE06": 2.73, "PBEsol": 2.48}, "initial-state_part_in_r²SCAN_eV": 2.15, "final-state_part_in_r²SCAN_eV": 0.53}], "in_r²SCAN": {"bader_charge_without_and_with_the_hole_e": [-1.82, -1.55], "correction_for_the_hole's_images_already_included_eV": 2.01}}], "agreement_of_the_functionals": {"shifts_whose_sign_they_agree_on": 7, "shifts_whose_sign_they_disagree_on": 0, "their_mean_span": "0.21 eV, or 6% of the shifts' mean size"}, "clean_face's_top_atoms'_binding_energies_in_r²SCAN_eV": ["N bonded to 2 H and Si, 0.0 Å deep: 402.16", "N bonded to H and 2 Si, 1.5 Å deep: 400.95", "N bonded to 3 Si, 1.2 Å deep: 400.59", "N bonded to 3 Si, 2.9 Å deep: 400.64"], "structure": {"about": "In Å, with z along the outward normal. The atoms with lines are numbered, and the rest of the species and the slab's nearest atoms follow.", "cell_ang": [[13.158, 0.0, 0.0], [-6.579, 11.395, 0.0], [0.0, 0.0, 23.0]], "atoms": ["W1 0.00 0.00 0.00", "F2 -0.71 -0.50 1.73", "F3 0.86 -1.70 0.06", "N4 1.27 0.98 1.09", "N5 0.78 0.46 -1.54", "N6 -1.38 1.46 -2.96", "F -1.36 1.36 -0.04", "F -1.46 -1.06 -0.81", "H 1.18 0.97 2.10", "H 2.05 1.53 0.78", "H -2.01 0.84 -2.43", "H -0.54 1.47 -2.35", "Si 1.80 0.40 -2.93", "Si -0.86 0.58 -4.46", "Si -2.09 3.15 -2.94", "H -1.92 -3.15 -0.93", "H 2.54 -2.85 -0.68", "H 0.02 -1.98 -2.20", "H -3.43 0.98 -0.76", "H -1.80 3.48 -0.67", "H -3.08 -1.90 -2.28", "H -4.05 -0.48 -1.29", "N -3.75 2.83 -2.81", "N -1.51 3.84 -4.40", "H 2.38 3.32 -1.32", "N -1.56 -0.97 -4.32", "N 2.83 -0.96 -2.80", "N 0.85 0.48 -4.40", "N 2.81 1.77 -3.01", "H -0.49 -3.84 -1.28", "N -1.56 3.95 -1.53", "N -1.34 1.45 -5.86", "N -1.49 -3.93 -1.40", "N -3.86 0.48 -1.52"]}, "run_times": ["the ground state of a slab in VASP, in PBEsol and then r²SCAN and then HSE06, with its answer to a field (166 atoms): 1,690 s on 16 vCPUs (AMD EPYC).", "a core hole of a slab in VASP, in PBEsol and then r²SCAN and then HSE06, 6 runs (166 atoms): 1,187 to 1,705 s each on 16 vCPUs (AMD EPYC)."]}